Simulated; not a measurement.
{"formula": "C12H18N4O", "space_group": "P-1", "property": "refractive index and optical absorption", "method": {"name": "r²SCAN+rVV10 by independent particles, moved to HSE06's gap, without excitons, local fields, phonons or spin–orbit coupling", "program": "dft", "known_error": "In our tests on three crystals of molecules or rare-gas atoms the refractive index was 6 to 9% too high, partly because their relaxed cells are denser than the measured ones."}, "notes": ["Local fields, which are strong in a molecule or a molecular ion, would lower the index most along its bonds, and can halve the birefringence, though they hardly changed a carbonate's.", "The onsets rest on HSE06's gap, which is too narrow in such crystals, and leave out excitons, which lower a real edge and so take back much of that error, or reverse it. In our two tests, that gap lay 0.3 and 0.4 eV above the measured edge of absorption.", "Coordinates of k are in the reciprocal axes of the conventional cell.", "The remaining notes are on the crystal's structure and ground state.", "In a crystal of molecules, the gap in r²SCAN+rVV10 was typically 35 to 45% narrower than by G₀W₀ in our tests."], "values": {"refractive_index_at_long_wavelengths": 1.68, "electronic_permittivity": 2.83, "refractive_index_at_589_nm": 1.71, "refractive_index_at_589_nm_by_polarisation": {"at 50° from a": 1.64, "at 24° from c": 1.67, "at 10° from b": 1.8}, "birefringence_at_long_wavelengths": 0.151, "birefringence_at_589_nm": 0.165, "abbe_number": 40, "onset_of_direct_absorption_at_1_per_μm_eV": 5.83, "onset_above_band_gap_eV": 0.06, "onset_of_direct_absorption_at_10_per_μm_eV": 5.84, "direct_absorption_at_589_nm_per_μm": 0, "efficiency_of_an_ideal_solar_cell_0.5_μm_thick_by_direct_absorption_percent": 0.0}, "structure": {"cell": {"a": 7.309, "b": 8.593, "c": 10.692, "alpha": 99.48, "beta": 104.81, "gamma": 112.24}, "sites": [["C", "2i", 0.0182, 0.1681, 0.3622], ["C", "2i", 0.0915, 0.3151, 0.4923], ["C", "2i", 0.1706, 0.6417, 0.8764], ["C", "2i", 0.1809, 0.9055, 0.8845], ["C", "2i", 0.1939, 0.4875, 0.9104], ["C", "2i", 0.2131, 0.0907, 0.9184], ["C", "2i", 0.2434, 0.8111, 0.9641], ["C", "2i", 0.3386, 0.954, 0.332], ["C", "2i", 0.3531, 0.2123, 0.311], ["C", "2i", 0.3723, 0.7938, 0.332], ["C", "2i", 0.3998, 0.3839, 0.2824], ["C", "2i", 0.4554, 0.1067, 0.3022], ["H", "2i", 0.0416, 0.657, 0.5041], ["H", "2i", 0.0437, 0.1814, 0.6195], ["H", "2i", 0.0663, 0.1002, 0.9133], ["H", "2i", 0.0982, 0.9514, 0.6291], ["H", "2i", 0.0704, 0.4144, 0.9472], ["H", "2i", 0.1837, 0.398, 0.8211], ["H", "2i", 0.2161, 0.4359, 0.4923], ["H", "2i", 0.2736, 0.158, 0.8488], ["H", "2i", 0.2619, 0.7048, 0.3691], ["H", "2i", 0.2751, 0.3727, 0.1941], ["H", "2i", 0.3267, 0.1609, 0.0206], ["H", "2i", 0.3325, 0.861, 0.0709], ["H", "2i", 0.3452, 0.5295, 0.9901], ["H", "2i", 0.345, 0.7212, 0.2295], ["H", "2i", 0.4148, 0.485, 0.3663], ["H", "2i", 0.405, 0.8621, 0.7246], ["H", "2i", 0.4516, 0.569, 0.7361], ["H", "2i", 0.4667, 0.1741, 0.6065], ["O", "2i", 0.169, 0.2627, 0.6038], ["N", "2i", 0.069, 0.6304, 0.75], ["N", "2i", 0.0768, 0.7923, 0.757], ["N", "2i", 0.175, 0.9653, 0.3586], ["N", "2i", 0.1858, 0.123, 0.3462]], "relaxed_in": "r²SCAN+rVV10", "starting_structure": "a measured one from the Crystallography Open Database"}, "ground_state": {"method": "r²SCAN+rVV10", "program": "dft", "energy_above_hull_meV_per_atom": 176, "magnetic_order": "none"}, "notes_on_the_results": {"notes": ["Every transition is moved up by 0.95 eV, which makes the least direct gap 5.83 eV, as in HSE06. The band gap in HSE06 is 5.78 eV, and without phonons nothing is absorbed between the two.", "The transition across r²SCAN+rVV10's least direct gap, at a point near k = (−0.13, 0.43, 0.03), is weak: its Kane energy 2|p|²/m is 0.88 eV, as a mean over polarisations. The first transition at that point whose mean Kane energy is 1 eV or more lies 0.39 eV higher. But absorption is strong just above that gap, so the transition across the least direct gap doesn't describe the edge.", "The polarisations' onsets lie close together: their spread, from where one reaches 1 per μm to where all do, is 0.08 eV.", "Up to 13 eV, the mean ε₂, smoothed by 0.1 eV, has peaks of 4.4 at 6.3 eV and 2.2 at 7.6 eV."]}, "run_times": {"this_property": ["HSE06 single point with band energies (70 atoms, 12 k-points, bands at 7 k-points): 62 s on 16 vCPUs (Intel Xeon).", "r²SCAN+rVV10 single point with independent-particle optics (70 atoms, 40 k-points, 244 bands, k·p interpolation between the k-points): 97 s on 16 vCPUs (Intel Xeon).", "r²SCAN+rVV10 single point with independent-particle optics (70 atoms, 40 k-points, 1 k-point for the optics, 106 empty bands): 45 s on 16 vCPUs (Intel Xeon).", "Together these used 54 vCPU-minutes."]}}